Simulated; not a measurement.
{"formula": "LaCrSbO6", "space_group": "Cc", "property": "Mössbauer parameters", "of": {"nucleus": "121Sb"}, "method": {"name": "r²SCAN", "program": "dft", "known_error": "In our tests its isomer shifts missed 16 measured ones by 0.5 mm/s on average, and its quadrupole couplings missed 83 measured ones of various elements, three of them Sb's, by 10% in the median."}, "notes": ["The parameters are for atoms at rest. Velocities are for the γ ray of 37.13 keV. They are calculated without the U, on the structure and in the magnetic order that r²SCAN+U gave. The coupling is eQVzz, for the ground level's tabulated quadrupole moment Q of −543 mb (Stone, IAEA, INDC(NDS)-0833, 2021).", "The hyperfine field rests on the calculated magnetic order, leaves out its orbital and dipolar parts, and isn't given as a value. At Sb in Pd₂MnSb it was 15% too large (Phys. Rev. C 13, OSTI 7362589).", "The isomer shift is against InSb, from the density at the nucleus by a straight line that is fitted to the measured shifts of 16 sites. In our tests that line put InSb itself at +0.47 mm/s, and not at zero. How well it ranks similar crystals hasn't been tested.", "Spin–orbit coupling is left out, which can move the gradients at and beside Sb. In our tests it moved some heavy elements' by next to nothing, and Bi's in Bi₂Se₃ by over half.", "The gradients are those of the magnetic state, whose order, uneven filling of the orbitals or slight distortion can give a site a gradient or an asymmetry that the structure's symmetry forbids.", "The remaining notes are on the crystal's structure and ground state.", "In our tests on oxides, the gap in r²SCAN with a U missed measured ones by 0.5 eV on average, and was about as often too wide as too narrow.", "r²SCAN+U can choose the wrong magnetic order, or give one to a crystal that really has none.", "With a U, an order of the d orbitals can distort a crystal far more than it really does."], "caution": "The crystal's structure or ground state is in some doubt; see the notes after the results.", "values": {"sites": {"Sb": {"isomer_shift_mm_per_s": 7.66, "quadrupole_coupling_mm_per_s": -3.63, "Vzz_1e21_V_per_m2": 8.29, "asymmetry": 0.32, "Vzz_axis": "at 81° to its shortest bond (to O)", "contact_hyperfine_field_T": null}}}, "structure": {"cell": {"a": 5.131, "b": 8.992, "c": 10.411, "beta": 90.74}, "sites": [["La", "4a", 0, 0.0049, 0], ["Cr", "4a", 0.0004, 0.3355, 0.2501], ["Sb", "4a", 0.0109, 0.3356, 0.75], ["O", "4a", 0.1355, 0.4978, 0.1439], ["O", "4a", 0.1896, 0.1875, 0.1474], ["O", "4a", 0.2118, 0.1878, 0.6447], ["O", "4a", 0.322, 0.3127, 0.3525], ["O", "4a", 0.3288, 0.3145, 0.8561], ["O", "4a", 0.3933, 0.0109, 0.8548]], "relaxed_in": "r²SCAN+U (U = 1 eV on Cr)", "starting_structure": "a calculated one from the Alexandria database"}, "ground_state": {"method": "r²SCAN+U", "program": "dft", "energy_above_hull_meV_per_atom": 22, "magnetic_order": "antiferromagnetic"}, "notes_on_the_results": {"notes": ["At Sb the calculation gives a contact hyperfine field of size 3.6 T.", "By Löwdin's projections, Sb's valence shell holds 1.00 s and 1.77 p electrons, of which the p orbital along the axis of Vzz holds 0.59 electrons, and the two across it 0.59 each on average. These counts move charge from anions to cations, so they compare only between sites with like neighbours, and to about 0.03 electron. In our tests an imbalance of under 0.2 electron followed the gradient poorly. In a few test crystals an s electron was worth about −19 mm/s of shift, and a p electron +1.", "The remaining notes are on the crystal's structure and ground state.", "The crystal's relaxation began in space group P-31c with 18 atoms in the primitive cell, and didn't keep that symmetry.", "Learned potentials relaxed some other structures of this formula and put them higher, and DFT didn't calculate them, so one may still be lower.", "The electrons with a U may settle in several states, and this is the lowest that a search found in this cell."]}, "run_times": {"this_property": ["r²SCAN single point, 3 runs (36 atoms, spin-polarised): from 55 s (24 k-points) to 2.4 min (90 k-points) on 16 vCPUs (AMD EPYC), summing to 5.4 min.", "r²SCAN single point with electric field gradients (36 atoms, 90 k-points, spin-polarised): 1.8 min on 16 vCPUs (AMD EPYC).", "Together these used 1.9 vCPU-hours."]}}